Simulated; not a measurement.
{"formula": "BaSn2", "space_group": "P-3m1", "property": "orbital make-up of the electronic states", "method": {"name": "r²SCAN, with Löwdin's projections of the states", "program": "our DFT code", "known_error": "In our tests on 61 crystals, our DFT code and VASP agreed within 0.05 eV on a centre and 1 point on a share nine times in ten, but another choice of orbitals often changes a share by 10 to 60% of itself, and typically moves a centre by 0.1 eV, or by 0.3 for an early metal's d and 0.7 for a metal's p."}, "notes": ["Our DFT code projects the states on free atoms' orbitals, made orthogonal by Löwdin's method, and our own script averages over energy, so counts and shares are approximate.", "A shell's centre is the mean energy of the middle 80% of its filled states, over all its element's atoms, and its marks are the means around their 10% and 90% points. Its count includes its share of the bonds, so a formally empty shell has one too.", "Energies are from the Fermi level, and states are counted down to −17 eV. A shell may have gaps between its marks, so its centre is a mean and needn't be a level. Weight in a distant band can pull a mark far out, and the centre too.", "Densities of states are of both spins, and are converged to about 5%, except beside narrow peaks and in dips. Those at the Fermi level are averaged over about 0.1 eV, so beside a steep edge they take in its tail.", "The rest of the states lies in shells that aren't named, such as most elements' outer s, or in no orbital, as between the atoms. Most metals' empty p shells aren't projected on, so their neighbours' counts and shares take in part of that weight.", "The empty d shell of Ba is projected on for the shares, and not for the counts.", "The d shell of Ba is wide enough to take in part of the neighbours' states, so its weight at the Fermi level can be too high.", "These states are calculated without spin–orbit coupling, which would split Ba 5p and Sn 5p."], "caution": "The crystal's structure or ground state is in some doubt; see the notes after the results.", "values": {"filled_shells": {"Ba 5p": {"electrons_per_atom": 6.0, "centre_eV": -14.49, "lower_mark_eV": -14.6, "upper_mark_eV": -14.3}, "Sn 5s": {"electrons_per_atom": 1.6, "centre_eV": -7.66, "lower_mark_eV": -9.6, "upper_mark_eV": -4.1}, "Sn 5p": {"electrons_per_atom": 3.1, "centre_eV": -2.75, "lower_mark_eV": -7.2, "upper_mark_eV": -1.2}}, "states_at_the_fermi_level_per_eV_per_atom": 0.035, "mean_states_per_eV_per_atom_in_ranges_from_the_fermi_level": {"−1.5 to 0 eV": 0.3, "−0.3 to 0 eV": 0.044, "0 to 0.3 eV": 0.074, "0 to 1.5 eV": 0.59}, "shares_at_the_fermi_level_percent": {"Ba 5d": 41, "Sn 5p": 39, "Sn 5s": 13, "the rest": 7}, "states_at_the_fermi_level_per_eV_per_atom_of_its_element": {"Ba 5d": 0.043, "Sn 5s": 0.007, "Sn 5p": 0.021}}, "structure": {"cell": {"a": 4.705, "c": 5.623}, "sites": [["Ba", "1a", 0, 0, 0], ["Sn", "2d", "1/3", "2/3", 0.3972]], "relaxed_in": "r²SCAN", "starting_structure": "a measured one from the Crystallography Open Database"}, "ground_state": {"method": "r²SCAN", "program": "our DFT code", "energy_above_hull_meV_per_atom": 0, "magnetic_order": "none"}, "notes_on_the_results": {"notes": ["Within 1.5 eV of the Fermi level the density of states, per eV and atom and averaged over about 0.1 eV, is highest (1.02) at the upper end of that range. Within 1.5 eV of the Fermi level it is lowest (0.019) at −0.05 eV.", "The remaining notes are on the crystal's structure and ground state.", "The ground state's bands, in r²SCAN, touch or overlap only slightly, and that functional can close a real gap."]}, "run_times": {"this_property": ["Our DFT code, r²SCAN single point with density of states, 2 runs (3 atoms, 245 k-points, 3,072-point k-mesh for the density of states): 11 to 17 s each on 4 vCPUs.", "Of these, the runs added for the analysis of the shells used 44 vCPU-seconds.", "Of these, the runs added for the analysis of the Fermi level used 68 vCPU-seconds."]}}